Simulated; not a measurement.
{"formula": "ZnAl5S8", "space_group": "F-43m", "property": "optical response and colour of a metal", "method": {"name": "r²SCAN", "program": "dft", "known_error": "In our tests on 21 metals, its reflectance near 633 nm missed the measured one by 4 percentage points in the median, but by 19 to 28 in copper, TiN and AuAl₂, and in an earlier test by 38 in VN."}, "notes": ["The spectrum is that of independent particles, without local fields or spin–orbit coupling. The free electrons' damping isn't calculated, but taken as 0.1 eV. The transitions between bands are smeared by 0.1 eV, and their lifetimes, which would smooth peaks and dips, are left out.", "A reflectance is a flat surface's at normal incidence, and the colour is that of its mirror reflection in daylight. They and ε are means over polarisations. The film is free-standing and has that mean ε, and the sunlight is AM1.5G. The sphere is far smaller than the wavelength, and a value for a range is a mean over photon energy.", "The lowest plasmon is taken as the first energy at which ε₁ rises through zero with an ε₂ under 2, or under 5 if that zero is sharp. The strongest peak of energy loss can lie far higher."], "values": {"unscreened_plasma_energy_of_free_electrons_eV": 3.18, "lowest_plasmon_eV": 1.42, "interband_onset_eV": null, "width_of_clear_window_above_plasmon_eV": 1.34, "reflectance_percent": {"450 nm": 17, "550 nm": 13, "633 nm": 9, "650 nm": 8}, "permittivity_at_633_nm": {"ε1": 3.3, "ε2": 0.34}, "interband_ε2": {"0.5 eV": 6.1, "0.75 eV": 2.9, "1 eV": 1.4, "1.25 eV": 0.28, "1.5 eV": 0.07, "2 eV": 0.18, "3 eV": 0.84, "5 eV": 3.2}, "colour_CIELAB": {"L*": 42, "a*": -5, "b*": -10, "C*": 11}, "sunlight_absorbed_by_an_opaque_piece_percent": 68, "daylight_through_a_10_nm_film_percent": 94, "absorption_of_a_small_sphere_in_water_um2_per_um3": {"400 to 700 nm": 2.2, "700 to 1350 nm": 22}, "mean_interband_ε2_from_800_to_2500_nm": 1.7}, "structure": {"cell": {"a": 10.022}, "sites": [["Zn", "4a", 0, 0, 0], ["Al", "4c", 0.25, 0.25, 0.25], ["Al", "16e", 0.6275, 0.6275, 0.6275], ["S", "16e", 0.3827, 0.3827, 0.3827], ["S", "16e", 0.8665, 0.8665, 0.8665]], "relaxed_in": "r²SCAN", "starting_structure": "a calculated one from the Alexandria database"}, "ground_state": {"method": "r²SCAN", "program": "dft", "energy_above_hull_meV_per_atom": 65, "magnetic_order": "none"}, "notes_on_the_results": {"notes": ["With the transitions between bands, the lowest plasmon lies at 1.42 eV, where the mean ε₁ rises through zero and ε₂, with the free electrons' part, is 0.44.", "Up to 8 eV, the mean ε₂ of the transitions between bands has local peaks of 1.1 at 2.8 eV and 14 at 6.8 eV. It is already over 1 at 0.3 eV, the lowest energy that is looked at, so no onset is given. But it falls under 1 higher up. Counting only energies below 5 eV, it stays there longest from 1.07 eV, and that stretch ends at 2.76 eV. It stays under 1 from the plasmon up to 2.76 eV, which is a clear window of 1.34 eV.", "Between 0.5 and 5 eV, a small sphere of it in water absorbs with its most prominent peak at 1.16 eV, where its cross-section for each volume is 116 μm² per μm³ and ε is −3.4 + 1.1i. The sphere's plasmon needs ε₁ near −3.5 and a small ε₂.", "The remaining notes are on the crystal's structure and ground state.", "The ground state's Fermi level lies about 0.8 eV above a gap of about 2.7 eV, with 1 electron between them for every 14 atoms."]}, "run_times": {"this_property": ["r²SCAN single point with independent-particle optics (14 atoms, 6×6×6 k-mesh, 115 bands, k·p interpolation between the k-points): 36 s on 4 vCPUs (AMD EPYC)."]}}